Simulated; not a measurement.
{"material": "amorphous SiO₂/largely crystalline HfO₂ with an oxide layer of 50% Mo and 50% Zr", "family": "dipole layers between amorphous silica and largely crystalline hafnia", "design": {"dopant": "Zr", "codopant": "Mo", "share": 50}, "added_cations_1e14_per_cm2": {"Mo": 3.63, "Zr": 3.63}, "method": "Learned potentials made this structure. NEP89 quenched the two films, and PET-MAD relaxed them, and then, with every mass set to 25 u, melted the middle of the stack at 5000 K, held it at 3200 K for 4.5 ps, cooled it to 1400 K in 9 ps and then to 100 K, and relaxed it. r²SCAN at 500 eV (PAW, Γ point, dipole correction) then relaxed it for up to 12 steps, towards 0.12 eV/Å. Atoms tagged 0 stayed where the potentials put them, and those tagged 2 moved as one body. The undoped stacks' and crystalline oxides' values were calculated beforehand in the DFT code, with the same PAW files. A threshold shift is the vacuum step of a blank, which is the same stack with a layer of HfO₂, less this stack's.", "check_against_measurements": "This method missed its check: for six elements, differences between mean shifts were 0.32 V off, where 0.25 was allowed and predicting no change gives 0.44. That supports a large change's direction, and not its size. The other quantities are unchecked. No measured shift was compared for Mo. No measured shift was compared for Zr.", "limits": "There is no silicon channel, gate metal or fixed charge, and the layer was put at the interface by hand. The potentials have no explicit long-range electrostatics. PET-MAD's energies favour large dipoles more than r²SCAN's do, so it probably exaggerates differences between layers. The slab's free faces can set its gap. The melt's height is fixed by an assumed volume for each oxide, which the added thickness mostly repeats.", "note": "This is one small glass. Its step scatters from glass to glass by 0.6 to 1.2 V, depending on the layer, so only the mean of many is a prediction. A state's shares are as the DFT code divides it among the atoms, and another division would give other shares.", "zero_of_the_shifts": "The blank only adds HfO₂ to HfO₂, which should shift nothing, yet its vacuum step lies 0.26 ± 0.05 V from that of the stack with no layer, for an unknown cause. So the zero of these shifts is unsure by about that much, and those from the blank were mostly more negative than the measured ones. This layer's mean shift is negative from the blank and positive from the stack with no layer, so the calculation doesn't show which way it moves a threshold.", "threshold_shift_of_all_cells_V": {"mean": -0.153, "standard_error": 0.071, "cells": 123, "mean_from_the_stack_with_no_layer": 0.115}, "r2SCAN": {"vacuum_step_hafnia_less_silica_eV": -1.081, "slab_gap_eV": 2.383, "highest_filled_state_shares": {"Si": 0.0, "O": 0.95, "Hf": 0.05, "Mo": 0.0, "Zr": 0.0}, "lowest_empty_state_shares": {"Si": 0.03, "O": 0.38, "Hf": 0.0, "Mo": 0.59, "Zr": 0.0}, "threshold_shift_V": -1.224, "largest_force_left_eV_per_angstrom": 0.073, "dopants": {"Mo": {"effective_coordination_number": 4.37, "oxygen_bond_angstrom": 1.808, "share_of_its_oxygens_on_Si": 0.37, "share_of_its_oxygens_on_Hf": 0.26}, "Zr": {"effective_coordination_number": 5.62, "oxygen_bond_angstrom": 2.101, "share_of_its_oxygens_on_Si": 0.23, "share_of_its_oxygens_on_Hf": 0.55}}, "Si_O_Si_bridges": 42, "oxygens_on_one_Si": 12, "O_O_bonds": 0}, "structure_from_the_learned_potentials": {"cell_angstrom": [10.5, 10.5, 30.0], "elements": "Si O Si Si Si O O Si O O Si O O O O O Si O Si O O O O Si O Si Si O O O O Si O O O Si Si Si O O O Si Si Si Si O Si O O O O O O Si O O Si O O O O O O O O O Si O O Si O O Hf Hf O O O O Hf O Hf O O O O O O O Hf O O O O Hf Hf O O O Hf Hf O O Hf Hf O O O Hf O O O O O O O Hf Hf O Hf O O O O O O O O Hf O Hf O Hf Hf O O Hf O Hf O Hf O Hf Hf O Mo O Zr O Mo Mo O O O Zr O O O O O O O O O Zr O Mo O O O O Zr O", "tags": "0001010000011000011101010110001101000011101101101010110000110100111010112122212111221112112122221221222122112211222122111122111212112112212211111111111111111111111111111111", "positions_angstrom": [[4.517, 4.554, 6.18], [3.075, 4.313, 6.873], [4.161, 9.939, 6.197], [7.918, 6.475, 12.839], [8.043, 7.101, 6.263], [6.433, 8.599, 10.06], [4.951, 3.144, 5.523], [3.866, 0.668, 8.678], [1.1, 3.578, 8.54], [8.564, 9.489, 8.628], [5.426, 1.963, 6.54], [0.08, 9.342, 12.847], [4.422, 1.94, 14.228], [9.339, 2.092, 8.268], [1.422, 2.11, 6.433], [8.844, 5.83, 5.666], [1.598, 0.598, 7.013], [7.518, 7.41, 14.128], [5.769, 0.861, 11.174], [9.425, 6.892, 12.386], [9.036, 8.365, 6.324], [3.127, 3.334, 12.669], [6.899, 2.22, 7.106], [8.131, 3.426, 13.85], [2.257, 0.732, 8.492], [5.638, 7.35, 10.728], [7.802, 9.483, 10.036], [7.51, 6.721, 7.76], [4.508, 1.939, 7.894], [8.569, 0.456, 6.371], [8.994, 8.886, 10.938], [10.187, 8.188, 11.781], [5.689, 4.797, 7.287], [1.875, 3.091, 15.029], [2.621, 10.382, 5.978], [6.006, 6.187, 8.059], [9.541, 4.578, 6.382], [8.461, 1.982, 6.887], [4.084, 7.785, 11.157], [5.602, 6.154, 9.622], [2.405, 9.904, 11.757], [9.264, 9.726, 7.161], [1.868, 3.838, 13.593], [2.624, 8.282, 11.769], [1.624, 3.633, 6.987], [4.505, 0.56, 10.181], [1.11, 0.071, 12.542], [5.227, 0.574, 5.725], [6.683, 6.81, 11.854], [0.638, 4.596, 6.122], [5.636, 2.53, 11.36], [5.017, 7.252, 7.338], [0.798, 7.815, 15.562], [5.291, 0.51, 14.296], [9.304, 4.631, 8.015], [4.519, 5.859, 5.189], [5.155, 7.275, 5.712], [0.322, 10.137, 7.206], [5.121, 4.965, 13.006], [0.38, 1.201, 11.602], [6.736, 7.377, 5.328], [0.546, 3.61, 12.738], [4.384, 8.617, 5.29], [4.37, 9.854, 7.836], [1.165, 7.726, 11.148], [9.798, 3.407, 10.481], [10.133, 2.619, 11.86], [8.979, 3.137, 5.865], [5.708, 0.249, 12.704], [10.008, 3.449, 8.9], [7.2, 0.44, 10.515], [8.065, 4.95, 13.285], [3.718, 2.907, 23.291], [1.59, 3.704, 17.018], [8.961, 1.496, 22.806], [3.72, 1.534, 24.765], [1.971, 4.025, 22.989], [3.69, 8.2, 21.209], [0.219, 2.91, 23.286], [10.33, 8.699, 18.173], [5.825, 9.104, 20.128], [0.234, 8.04, 21.16], [5.467, 1.496, 22.805], [3.716, 6.794, 24.736], [1.712, 1.479, 19.793], [0.783, 5.392, 20.578], [9.361, 6.552, 19.256], [1.973, 9.281, 22.977], [5.404, 5.614, 20.868], [8.273, 1.239, 17.888], [7.219, 4.355, 24.81], [3.652, 2.609, 21.237], [3.715, 4.352, 24.811], [0.222, 8.164, 23.257], [5.467, 5.503, 24.375], [8.967, 4.022, 22.994], [10.498, 3.001, 21.19], [3.724, 9.59, 24.795], [8.971, 0.24, 24.383], [1.996, 3.713, 20.546], [5.466, 4.022, 22.999], [0.221, 4.355, 24.804], [7.221, 8.161, 23.261], [5.521, 1.914, 20.493], [0.218, 6.794, 24.729], [5.464, 6.75, 22.783], [4.465, 0.137, 20.59], [0.819, 0.071, 18.459], [5.476, 9.279, 22.98], [1.971, 6.754, 22.779], [8.833, 3.296, 15.275], [8.782, 3.395, 19.346], [7.216, 1.536, 24.767], [0.223, 9.592, 24.795], [0.22, 1.536, 24.756], [9.063, 8.523, 19.898], [3.723, 8.162, 23.259], [7.216, 6.795, 24.738], [6.687, 0.14, 17.481], [5.352, 7.05, 19.516], [3.345, 5.373, 20.89], [6.998, 0.452, 20.419], [8.963, 6.751, 22.78], [7.225, 9.591, 24.8], [7.192, 2.78, 21.272], [5.52, 1.616, 18.436], [9.761, 0.01, 20.01], [1.97, 5.503, 24.368], [4.978, 9.266, 18.154], [7.216, 2.908, 23.292], [2.514, 3.884, 18.706], [9.215, 4.959, 20.57], [8.968, 5.502, 24.37], [8.976, 6.601, 16.474], [1.91, 9.436, 19.739], [5.474, 0.24, 24.384], [1.974, 1.498, 22.804], [8.753, 1.652, 20.55], [8.971, 9.28, 22.978], [1.974, 0.24, 24.381], [6.35, 0.536, 15.505], [2.57, 0.23, 21.026], [2.024, 7.131, 20.605], [5.36, 3.892, 19.586], [4.997, 3.295, 12.918], [7.353, 5.41, 20.977], [0.297, 6.742, 17.603], [7.352, 8.263, 21.148], [5.032, 3.562, 17.718], [2.17, 6.949, 14.922], [8.026, 9.282, 16.221], [6.568, 2.955, 13.889], [0.344, 2.077, 17.35], [2.736, 1.001, 15.435], [2.281, 7.066, 18.535], [1.758, 5.653, 16.308], [8.771, 2.45, 12.713], [3.716, 2.674, 16.757], [6.15, 7.18, 16.666], [4.534, 5.248, 17.461], [6.617, 3.564, 16.991], [4.055, 10.112, 14.811], [3.602, 7.459, 15.807], [8.983, 3.014, 17.279], [2.037, 5.43, 13.791], [7.664, 7.626, 15.933], [7.419, 9.09, 18.723], [2.594, 7.852, 13.348], [2.053, 10.467, 16.93], [1.502, 0.712, 13.937], [4.262, 7.42, 17.804], [10.368, 4.638, 17.572]]}, "structure_after_r2SCAN": {"cell_angstrom": [10.5, 10.5, 30.0], "elements": "Si O Si Si Si O O Si O O Si O O O O O Si O Si O O O O Si O Si Si O O O O Si O O O Si Si Si O O O Si Si Si Si O Si O O O O O O Si O O Si O O O O O O O O O Si O O Si O O Hf Hf O O O O Hf O Hf O O O O O O O Hf O O O O Hf Hf O O O Hf Hf O O Hf Hf O O O Hf O O O O O O O Hf Hf O Hf O O O O O O O O Hf O Hf O Hf Hf O O Hf O Hf O Hf O Hf Hf O Mo O Zr O Mo Mo O O O Zr O O O O O O O O O Zr O Mo O O O O Zr O", "tags": "0001010000011000011101010110001101000011101101101010110000110100111010112122212111221112112122221221222122112211222122111122111212112112212211111111111111111111111111111111", "positions_angstrom": [[4.517, 4.554, 6.18], [3.075, 4.313, 6.873], [4.161, 9.939, 6.197], [7.928, 6.574, 12.832], [8.043, 7.101, 6.263], [6.418, 8.603, 10.036], [4.951, 3.144, 5.523], [3.866, 0.668, 8.678], [1.1, 3.578, 8.54], [8.564, 9.489, 8.628], [5.426, 1.963, 6.54], [0.062, 9.284, 12.8], [4.489, 1.92, 14.233], [9.339, 2.092, 8.268], [1.422, 2.11, 6.433], [8.844, 5.83, 5.666], [1.598, 0.598, 7.013], [7.776, 7.665, 14.046], [5.79, 0.865, 11.16], [9.43, 6.814, 12.239], [9.036, 8.365, 6.324], [3.192, 3.252, 12.624], [6.899, 2.22, 7.106], [8.136, 3.528, 13.85], [2.257, 0.732, 8.492], [5.624, 7.365, 10.725], [7.789, 9.48, 10.023], [7.51, 6.721, 7.76], [4.508, 1.939, 7.894], [8.569, 0.456, 6.371], [8.963, 8.875, 10.929], [10.181, 8.149, 11.707], [5.689, 4.797, 7.287], [1.923, 3.077, 14.946], [2.621, 10.382, 5.978], [6.006, 6.187, 8.059], [9.541, 4.578, 6.382], [8.461, 1.982, 6.887], [4.063, 7.799, 11.103], [5.624, 6.156, 9.629], [2.354, 9.909, 11.695], [9.264, 9.726, 7.161], [1.95, 3.832, 13.512], [2.596, 8.287, 11.707], [1.624, 3.633, 6.987], [4.512, 0.566, 10.178], [1.054, 0.046, 12.497], [5.227, 0.574, 5.725], [6.63, 6.88, 11.911], [0.638, 4.596, 6.122], [5.702, 2.523, 11.345], [5.017, 7.252, 7.338], [0.898, 7.811, 15.558], [5.322, 0.463, 14.28], [9.304, 4.631, 8.015], [4.519, 5.859, 5.189], [5.155, 7.275, 5.712], [0.322, 10.137, 7.206], [5.138, 4.934, 12.991], [0.301, 1.185, 11.587], [6.736, 7.377, 5.328], [0.628, 3.62, 12.65], [4.384, 8.617, 5.29], [4.37, 9.854, 7.836], [1.155, 7.727, 11.053], [9.784, 3.425, 10.469], [10.142, 2.647, 11.844], [8.979, 3.137, 5.865], [5.76, 0.242, 12.684], [10.008, 3.449, 8.9], [7.21, 0.444, 10.484], [7.974, 5.07, 13.369], [3.834, 2.934, 23.187], [1.681, 3.705, 16.933], [9.077, 1.523, 22.702], [3.836, 1.562, 24.662], [2.087, 4.052, 22.885], [3.923, 8.164, 21.08], [0.335, 2.938, 23.182], [10.474, 8.72, 18.131], [5.837, 9.105, 20.105], [0.348, 8.081, 21.064], [5.583, 1.524, 22.701], [3.832, 6.822, 24.632], [1.774, 1.567, 19.648], [0.915, 5.514, 20.366], [9.421, 6.599, 19.198], [2.089, 9.309, 22.873], [5.5, 5.692, 20.751], [8.324, 1.404, 18.053], [7.335, 4.382, 24.706], [3.704, 2.622, 21.123], [3.831, 4.38, 24.707], [0.338, 8.192, 23.153], [5.583, 5.53, 24.271], [9.083, 4.049, 22.89], [10.615, 3.127, 21.077], [3.84, 9.618, 24.691], [9.087, 0.268, 24.279], [2.087, 3.826, 20.437], [5.582, 4.05, 22.895], [0.337, 4.382, 24.7], [7.337, 8.189, 23.158], [5.576, 1.964, 20.395], [0.334, 6.822, 24.625], [5.58, 6.777, 22.679], [4.528, 0.183, 20.556], [0.922, 0.087, 18.4], [5.592, 9.307, 22.876], [2.087, 6.782, 22.675], [8.917, 3.403, 15.228], [8.886, 3.585, 19.256], [7.332, 1.564, 24.663], [0.339, 9.62, 24.691], [0.336, 1.563, 24.652], [9.147, 8.556, 19.829], [3.839, 8.19, 23.155], [7.332, 6.822, 24.634], [6.775, 0.169, 17.554], [5.506, 7.076, 19.348], [3.451, 5.416, 20.815], [6.999, 0.462, 20.147], [9.079, 6.778, 22.676], [7.341, 9.619, 24.697], [7.294, 2.752, 21.144], [5.534, 1.707, 18.349], [9.849, 0.05, 19.926], [2.086, 5.53, 24.264], [5.064, 9.361, 18.15], [7.332, 2.936, 23.188], [2.625, 3.966, 18.596], [9.318, 5.051, 20.568], [9.084, 5.53, 24.266], [9.047, 6.786, 16.468], [2.028, 9.511, 19.717], [5.59, 0.268, 24.28], [2.09, 1.526, 22.7], [8.777, 1.716, 20.231], [9.087, 9.307, 22.874], [2.09, 0.268, 24.277], [6.311, 0.426, 15.545], [2.641, 0.412, 20.931], [2.152, 7.218, 20.498], [5.426, 3.952, 19.507], [5.06, 3.265, 12.917], [7.428, 5.412, 20.954], [0.403, 6.772, 17.557], [7.436, 8.31, 21.059], [5.117, 3.633, 17.627], [2.25, 6.932, 14.872], [8.313, 9.547, 16.198], [6.613, 2.956, 13.924], [0.371, 2.13, 17.29], [2.753, 1.0, 15.314], [2.43, 7.153, 18.428], [1.899, 5.641, 16.243], [8.781, 2.58, 12.699], [3.79, 2.787, 16.66], [6.268, 7.534, 16.483], [4.723, 5.354, 17.361], [6.712, 3.574, 16.917], [4.027, 10.085, 14.667], [3.729, 7.444, 15.673], [9.056, 3.143, 17.225], [2.149, 5.414, 13.722], [7.854, 7.917, 15.866], [7.549, 9.068, 18.608], [2.567, 7.855, 13.276], [2.162, 10.527, 16.874], [1.444, 0.68, 13.896], [4.399, 7.496, 17.667], [10.45, 4.698, 17.424]]}, "run_times": ["melt and quench of 2 cells with the learned potential PET-MAD, 64 runs (172 atoms): 2,144 to 6,633 s each on 4 vCPUs (AMD EPYC, Intel Xeon).", "r²SCAN relaxation, 127 runs (172 atoms): 118 to 975 s each on 16 vCPUs (AMD EPYC, Intel Xeon).", "HSE06 single point, 4 runs (172 atoms): 532 to 841 s each on 16 vCPUs (AMD EPYC)."]}